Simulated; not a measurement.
{"film": "amorphous TeO₂", "guest": "Nb", "charge": "+3", "method": "Plane-wave PAW DFT in our DFT code, at Γ, in fixed periodic cells with one added atom of the guest. Many starts were proposed by a learned potential, and r²SCAN found every structure here, with a cutoff of 330 eV, coarse grids and a held total spin. Energies are single points at those structures, with a free spin and the program's search for lower electronic states, in r²SCAN, r²SCAN+rVV10 and PBEsol at 570 eV, and in HSE06 and DD-PBE0 at 510 eV. (The cutoffs are smooth, and the program's warnings quote their upper ends, 10% higher.) Another method may prefer another site, spin or path than r²SCAN's. DD-PBE0 is PBE0 with 1/ε∞ of exact exchange, here 0.22. A full shell with a wide gap was tested for a magnetic state only in r²SCAN. There is no spin–orbit coupling, and no thermal or zero-point term. A cell's highest filled and lowest empty Kohn–Sham levels are given where they lie at the guest, shifted for its images, which can put them outside the gap.", "cells": "The film is modelled by 6 periodic cells, with no surface, which were chosen from 8 for a low energy and a wide gap. First the learned potential PET-MAD-S 1.6 quenched them from the melt at a median rate of about 50 K/ps, with springs to keep hot anions from pairing. r²SCAN, in an earlier build of our DFT code, then aged each by keeping whichever of over 100 local disturbances lowered it, and r²SCAN+rVV10 relaxed it to zero stress. This record uses 2 of them.", "check_against_measurements": "This film and charge haven't been checked. In the method's main check, which it missed, singly charged ions' barriers in SiO₂ and As₂Se₃ were about a quarter too low. Six looser comparisons were from 56% too low to 31% too high, and four disputed or doubtful measurements were missed by factors of 2 to 9.", "known_errors": "Cells' barriers scatter by a median 21% of their mean. A missed chain leaves a barrier too high, and a missed site too low. Searched twice as hard from another seed, 11 barriers under 2.8 eV moved by a mean of 7% (37% at worst). Higher ones are usually too high: 11 moved by a mean of 12% (39% at worst), mostly downwards. The RPA, at r²SCAN's structures, differed from 113 full shells' barriers by a mean of 4%, and VASP's r²SCAN from 14 barriers by 1%. In cells four times as large, 9 barriers at charge +1 moved by a mean of 1.4%, and 3 other saddles weren't found again. Real films have rarer and deeper traps, and other defects, than a few small cells do.", "film_alone": {"atoms_in_a_cell": {"O": 68, "Te": 34}, "density_g_per_cm3": 5.61, "r²SCAN_permittivity_at_Γ_as_a_median_of_three_cells": {"static": 24.56, "optical": 4.49}, "gap_at_Γ_eV": {"r²SCAN": 3.12, "r²SCAN+rVV10": 3.09, "PBEsol": 2.74, "HSE06": 3.91, "DD-PBE0": 4.42}}, "definitions": "A cell's barrier is the highest top on the lowest chain of hops found that takes the guest from its lowest site to a site at least 10 Å away, and counts from the lowest site. The search, in r²SCAN, pulled the guest from the low sites in many directions, ran elastic bands between some of them, converged the saddles that mattered, and relaxed to both sides of each. The other methods were run only at the first site and r²SCAN's one or two highest tops, so they can miss their own highest. It's that atom's own barrier, with no field and no other defect. The charge is the whole cell's, and the barrier has no correction for its images. The film's strain energy is that of its atoms as they stand, with the guest taken away, over the untouched film. Its lasting change compares the last site with the first, each emptied and relaxed. Two of the film's atoms count as bonded up to 0.33 Å over their covalent radii's sum, unless both are Si, Ge, B or P and they share two or more N, O or C neighbours. A bond is listed as broken or made only if their distance also changes by over 0.5 Å, and a metal's contacts with metals, Si or Ge aren't listed.", "this_charge's_mean_energy_over_the_stablest_at_mid-gap_eV": {"r²SCAN": 0.0, "HSE06": 0.0}, "mean_barrier_eV": {"r²SCAN": 5.51, "r²SCAN+rVV10": 5.48, "PBEsol": 4.77, "HSE06": 5.61, "DD-PBE0": 5.54}, "methods_spread_percent_of_r²SCAN's": 15, "methods_agree_on_the_cells'_order": true, "rates": {"about": "log₁₀ of the rate a second of such a move, from each method's mean barrier, with an assumed prefactor of 10¹³ a second, no field, and the film and the charge unchanged. An error of 0.2 eV is 1.5 powers of ten at 400 °C.", "100 °C": {"r²SCAN": -61.4, "r²SCAN+rVV10": -61.0, "PBEsol": -51.4, "HSE06": -62.8, "DD-PBE0": -61.8, "r²SCAN's_slowest_and_fastest_cells": [-74.7, -48.0]}, "400 °C": {"r²SCAN": -28.3, "r²SCAN+rVV10": -28.0, "PBEsol": -22.7, "HSE06": -29.0, "DD-PBE0": -28.5, "r²SCAN's_slowest_and_fastest_cells": [-35.6, -20.8]}}, "by_cell": {"cell 1": {"search": "1183 pulls (547 of them drawing together atoms of the film that had lost a bond) and 27 bands met 859 sites and 39 converged saddles, in 82,370 force calls, of which the last 14,536 gained little or nothing. It had gone on from a lower site that was found after it first ended.", "barrier_eV": {"r²SCAN": 4.52, "r²SCAN+rVV10": 4.52, "PBEsol": 4.27, "HSE06": 4.41, "DD-PBE0": 4.41}, "r²SCAN": {"lowest_site": {"film's_bonds_changed": {"broken": {"Te–O": 27}, "made": {"Te–O": 25}}, "neighbours_Å": "O 1.95, O 2.00, O 2.09, O 2.10, O 2.14, O 2.25, O 2.26", "guest's_Bader_charge_e": 2.7, "cell's_moment_μB": 0, "film's_strain_energy_eV": 8.63, "atoms_within_3.6_Å_of_the_guest_xyz": "O 0.83 0.25 1.75; O -1.18 1.62 0.14; O 1.85 -0.81 -0.52; O -0.07 -2.08 0.26; O 1.33 1.60 -0.51; O -0.44 0.02 -2.21; O -1.69 -0.41 1.44; Te -1.96 -1.15 -1.60; Te 3.06 0.84 -0.47; Te -2.60 1.25 1.47; Te 1.64 -2.89 0.16; Te 0.14 -0.09 3.50"}, "highest_top": {"distance_from_the_lowest_site_Å": 3.5, "film's_bonds_changed_since_then": {"broken": {"Te–O": 8}, "made": {"Te–O": 7}}, "neighbours_Å": "O 1.79, O 1.92, O 2.01, O 2.04, O 2.33, Te 2.87, Te 3.35", "guest's_Bader_charge_e": 2.64, "cell's_moment_μB": 0, "lowest_empty_level": {"over_the_film's_valence_edge_eV": 2.02, "share_on_the_guest": 0.46}, "film's_strain_energy_eV": 10.72, "atoms_within_3.6_Å_of_the_guest_xyz": "O 1.78 -0.21 -0.04; O -1.83 0.39 -0.41; O 0.44 1.96 0.15; O -0.08 -1.31 -1.56; O -0.16 -2.10 1.01; Te 0.86 -0.55 2.68; Te 1.46 -2.44 -1.56; Te 1.07 1.24 -2.92; Te 2.37 2.32 0.49; O 2.26 -0.60 -2.60"}, "hops": [{"top_eV": 2.46, "top_is": "the highest point of a pull or a band, as no saddle converged", "neighbours_at_the_top_Å": "O 1.89, O 2.02, O 2.02, O 2.15, O 2.18, O 2.28, Te 2.67", "next_site_eV": 0.02, "neighbours_there_Å": "O 1.99, O 2.04, O 2.10, O 2.13, O 2.14, O 2.20, O 2.20", "guest_moves_Å": 0.2, "film's_largest_move_Å": 2.2, "lesser_sites_passed": 1}, {"top_eV": 2.63, "top_is": "the highest point of a pull or a band, as no saddle converged", "neighbours_at_the_top_Å": "O 1.74, O 1.87, O 1.98, O 1.98, O 2.50", "next_site_eV": 0.2, "neighbours_there_Å": "O 1.86, O 2.01, O 2.06, O 2.08, O 2.08, O 2.13, Te 3.00", "guest_moves_Å": 0.4, "film's_largest_move_Å": 1.3}, {"top_eV": 2.89, "top_is": "the highest point of a pull or a band, as no saddle converged", "neighbours_at_the_top_Å": "O 1.96, O 1.97, O 2.00, O 2.02, O 2.05, O 2.21, Te 3.06", "next_site_eV": 1.25, "neighbours_there_Å": "O 1.93, O 1.96, O 1.99, O 2.00, O 2.11, O 2.15, Te 3.19", "guest_moves_Å": 0.4, "film's_largest_move_Å": 1.2, "lesser_sites_passed": 2}, {"top_eV": 4.52, "top_is": "the highest point of a pull or a band, as no saddle converged", "neighbours_at_the_top_Å": "O 1.79, O 1.92, O 2.01, O 2.04, O 2.33, Te 2.87, Te 3.35", "next_site_eV": 1.41, "neighbours_there_Å": "O 1.74, O 2.00, O 2.06, O 2.07, O 2.12, O 2.15", "guest_moves_Å": 6.5, "film's_largest_move_Å": 4.7, "lesser_sites_passed": 14}, {"top_eV": 3.15, "neighbours_at_the_top_Å": "O 1.77, O 1.93, O 1.95, O 2.08, O 2.20, O 2.25", "next_site_eV": 1.02, "neighbours_there_Å": "O 1.77, O 1.79, O 1.99, O 2.09, O 2.12", "guest_moves_Å": 2.5, "film's_largest_move_Å": 3.5}, {"top_eV": 2.66, "neighbours_at_the_top_Å": "O 1.81, O 1.81, O 1.92, O 2.14, O 2.18", "next_site_eV": 1.8, "neighbours_there_Å": "O 1.84, O 1.86, O 1.90, O 2.01, O 2.03", "guest_moves_Å": 2.6, "film's_largest_move_Å": 2.5, "lesser_sites_passed": 2}], "film's_bonds_changed_at_the_end": {"broken": {"Te–O": 25}, "made": {"Te–O": 28}}, "lasting_change_in_the_film_eV": 2.19}}, "cell 2": {"search": "168 pulls (51 of them drawing together atoms of the film that had lost a bond) and 4 bands met 174 sites and 2 converged saddles, in 12,920 force calls, of which the last 8,066 gained little or nothing.", "barrier_eV": {"r²SCAN": 6.49, "r²SCAN+rVV10": 6.44, "PBEsol": 5.27, "HSE06": 6.8, "DD-PBE0": 6.67}, "r²SCAN": {"lowest_site": {"film's_bonds_changed": {"broken": {"Te–O": 5}, "made": {"Te–O": 1}}, "neighbours_Å": "O 1.78, O 1.91, O 1.98, O 2.00, O 2.03", "guest's_Bader_charge_e": 2.75, "cell's_moment_μB": 0, "film's_strain_energy_eV": 9.55, "atoms_within_3.6_Å_of_the_guest_xyz": "O -0.54 -0.81 1.49; O 1.72 0.81 0.15; O 0.67 -1.54 -1.05; O -0.84 1.81 0.13; O -1.43 -0.08 -1.43; Te 3.05 -0.60 0.75; Te -1.85 1.64 -2.23; Te -0.19 -2.02 -2.70; O -0.28 1.15 -3.36"}, "highest_top": {"distance_from_the_lowest_site_Å": 8.6, "film's_bonds_changed_since_then": {"broken": {"Te–O": 16}, "made": {"Te–O": 17, "Te–Te": 1}}, "neighbours_Å": "O 1.83, O 1.91, O 2.04, O 2.11, O 2.15, O 2.19, O 2.51", "guest's_Bader_charge_e": 2.73, "cell's_moment_μB": 0, "film's_strain_energy_eV": 14.55, "atoms_within_3.6_Å_of_the_guest_xyz": "O -1.30 1.13 -0.62; O 1.21 0.74 -1.29; O 0.29 -2.01 0.14; O -0.96 -0.45 1.83; O 1.77 -0.16 1.20; O 0.39 1.88 1.07; O -2.02 -1.17 -0.92; Te -0.32 -2.27 1.94; Te -0.29 1.72 -2.52; Te 2.53 1.55 0.80; O -0.82 -0.03 -3.11; Te -1.04 -1.89 -2.59"}, "hops": [{"top_eV": 3.32, "neighbours_at_the_top_Å": "O 1.73, O 1.92, O 1.95, O 2.07, O 2.12, O 2.85", "next_site_eV": 0.94, "neighbours_there_Å": "O 1.82, O 1.96, O 2.06, O 2.06, O 2.15, O 2.19", "guest_moves_Å": 1.6, "film's_largest_move_Å": 4.4}, {"top_eV": 3.87, "top_is": "the highest point of a pull or a band, as no saddle converged", "neighbours_at_the_top_Å": "O 1.84, O 2.00, O 2.01, O 2.03, O 2.09, O 2.49, O 2.73, O 2.87, Te 2.95", "next_site_eV": 1.36, "neighbours_there_Å": "O 1.89, O 1.89, O 1.92, O 1.99, O 2.08, O 2.35", "guest_moves_Å": 1.6, "film's_largest_move_Å": 2.3, "lesser_sites_passed": 3}, {"top_eV": 6.49, "top_is": "the highest point of a pull or a band, as no saddle converged", "neighbours_at_the_top_Å": "O 1.83, O 1.91, O 2.04, O 2.11, O 2.15, O 2.19, O 2.51", "next_site_eV": 2.59, "neighbours_there_Å": "O 1.78, O 1.94, O 2.02, O 2.04, O 2.10, O 2.18", "guest_moves_Å": 6.5, "film's_largest_move_Å": 4.0, "lesser_sites_passed": 2}, {"top_eV": 6.47, "top_is": "the highest point of a pull or a band, as no saddle converged", "neighbours_at_the_top_Å": "O 1.80, O 1.81, O 1.95, O 2.01, O 2.10", "next_site_eV": 1.54, "neighbours_there_Å": "O 1.80, O 1.92, O 1.93, O 1.97, O 2.06", "guest_moves_Å": 2.0, "film's_largest_move_Å": 3.4, "lesser_sites_passed": 2}, {"top_eV": 5.62, "top_is": "the highest point of a pull or a band, as no saddle converged", "neighbours_at_the_top_Å": "O 1.86, O 1.87, O 1.91, O 2.01, O 2.18, O 2.18", "next_site_eV": 2.67, "neighbours_there_Å": "O 1.84, O 1.84, O 1.93, O 2.14, O 2.16, O 2.26", "guest_moves_Å": 1.2, "film's_largest_move_Å": 1.3}, {"top_eV": 5.55, "top_is": "the highest point of a pull or a band, as no saddle converged", "neighbours_at_the_top_Å": "O 1.80, O 1.85, O 2.01, O 2.12, O 2.17, O 2.67", "next_site_eV": 2.45, "neighbours_there_Å": "O 1.86, O 1.95, O 1.96, O 2.01, O 2.04, O 2.12", "guest_moves_Å": 2.0, "film's_largest_move_Å": 1.9}], "film's_bonds_changed_at_the_end": {"broken": {"Te–O": 34}, "made": {"Te–O": 38, "Te–Te": 1}}, "lasting_change_in_the_film_eV": 3.45}}}, "doubts": ["Some of these results are doubtful; see the notes after them."], "notes_on_the_results": {"doubts": ["The highest top in cell 1 is the highest point of a pull or a band, as no saddle converged, so it's rough.", "In cell 1 the guest leaves the film damaged, so a lower way probably exists, which may be a collective one.", "The highest top in cell 2 is the highest point of a pull or a band, as no saddle converged, so it's rough.", "In cell 2 the guest leaves the film damaged, so a lower way probably exists, which may be a collective one."]}, "run_times": ["further relaxations at one charge, in r²SCAN at the searches' cutoff, in our DFT code, 2 runs (103 atoms): 113 to 136 s each on one H100.", "a stretch of the search for hops, in r²SCAN at the searches' cutoff, in our DFT code, 8 runs (103 atoms): 321 to 4,224 s each on one H100.", "searches for saddles and their ends with a learned potential, and not DFT, 6 runs (103 atoms): 756 to 1,062 s each on one shared H100.", "relaxations of the film with the guest taken out, in r²SCAN at the searches' cutoff, in our DFT code, 3 runs (102 atoms): 518 to 1,093 s each on 4 vCPUs (AMD EPYC 9755).", "single points in r²SCAN, with the search for lower states, in our DFT code, 9 runs (102 to 103 atoms): 140 to 1,125 s each on 8 vCPUs (AMD EPYC 9755).", "single points in r²SCAN, then r²SCAN+rVV10, then PBEsol, with the search for lower states, in our DFT code, 5 runs (103 atoms): 242 to 330 s each on 8 vCPUs (AMD EPYC 9755).", "single points in HSE06, then DD-PBE0, with the search for lower states, in our DFT code, 5 runs (103 atoms): 30 to 35 s each on one H100."]}